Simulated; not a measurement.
{"film": "amorphous In–Ga oxide (In:Ga = 3:1)", "defect": "one added H", "method": "Plane-wave PAW DFT in VASP 6.6.1, with the potentials In_d, Ga_d_GW, Zn, O and H, at 450 eV, in a periodic amorphous cell of about 72 metal atoms, made self-consistent at the one k-point (¼, ¼, ¼). Each run begins with a rough one in PBEsol, which in a charged cell gives a BRMIX warning, as it starts from neutral atoms. Every run is a single point at a structure that r²SCAN relaxed in our DFT code, in a cell that a learned potential had quenched. A defect's structure is a minimum from a search about one site. It needn't be the lowest there, nor its charge the stable one. The cell has one defect for about 100 O, and a uniform background cancels any charge. Its O are matched to the perfect film's by the least movement, which also names any vacant site, and a distance from the defect is from the nearest of that site and its H. r²SCAN and LAK are meta-GGAs, and HSE06 is a screened hybrid. A quadrupole coupling, as NMR sees it, is C_Q = eQV_zz/h, where V_zz is the largest principal value in size of the electric field gradient at the nucleus, with the atoms at rest and no spin. η is that tensor's asymmetry, from 0 to 1, and near 1 the sign of C_Q means little. Q is 2.85783 for ²H, −25.58 for ¹⁷O, 772 for ¹¹⁵In, 107 for ⁷¹Ga and 122 for ⁶⁷Zn, in mb (Pyykkö, Mol. Phys. 116, 1328, 2018), the last good to 8%. The cores are frozen, so their polarisation is left out. The atoms described are any H, any hydroxyl's O, the nearest metal to any H on metal and, where electrons are trapped, the nearby metal or pair of metals whose spheres gain most s electrons in r²SCAN. Beside an H, those must also match the metals that hold the electrons in our DFT code. If that leaves no O or no metal, the most changed one is added, which is that within 4 Å whose 1s level the defect moves most, up or down. In, Ga and Zn count as bonded to O within 2.65, 2.35 and 2.5 Å, and to H within 2.45, 2.2 and 2.25, and H to O within 1.3.", "film's_making": "The film is modelled by 8 cubic, periodic and stoichiometric cells of 180 atoms, with no surface and no hydrogen of their own. A learned potential cooled each from a melt, at 10 K/ps from 1,900 to 700 K, at no pressure. r²SCAN relaxed the cells to zero pressure, though a cube keeps a shear stress of about 1 GPa, and aged them: it put a vacancy (neutral, and +2) or a proton at each O, or a hydride beside each metal atom, relaxed, undid that and relaxed again, and kept any form that was over 0.04 eV lower with no O–O or metal–metal bond. A wider search can still find lower ones. A sputtered or ALD film isn't made so, and its structure may differ.", "known_errors": "Against PySCF's r²SCAN with all electrons in 11 small molecules, the gradients at In, Ga and Zn were on average 10 to 12% too small with the usual potentials, and 2 to 4% with semicore ones, which free the next s and p shells. With either they were about 4% too small at O, and 3% too large at H. In four cells of amorphous InGaZnO₄, semicore potentials raised In's by 10%, Ga's by 9% and Zn's by 4%. No value here is corrected for that. In five defects' cells with the usual potentials, a cutoff of 600 eV or four k-points moved an element's in r²SCAN by under 1% on average. No larger cell was tried, and no second code has repeated a film.", "lab_check": "Against seven measured couplings of Zn, Ga and O in crystalline oxides and hydroxides, r²SCAN's median miss was 20%, which misses our bar of 15%, LAK's 20% and HSE06's 18%. r²SCAN's were 20 to 26% too small at three Ga, 43% at the one Zn, and up to 17% too large at three O. With semicore potentials, which we tried afterwards, its median miss was 18%. We found none at In or H, or in a film.", "series": "Quadrupole couplings: added H atoms in amorphous In–Ga oxide (In:Ga = 3:1)", "cell": {"name": "cell 5, site 174", "atoms_with_no_defect": "In54 Ga18 O108", "side_Å": 13.21, "film's_density_g/cm³": 6.51}, "charge": "+1", "hydrogen_is": "a hydroxyl", "atoms_within_4_Å_of_the_defect_or_described_below,_by_their_numbers_in_this_cell,_xyz_in_Å": "H 180: 0.00 0.00 0.00; O 129: -0.61 -0.60 -0.47; Ga 61: -1.60 -1.61 0.86; O 105: 2.21 0.15 -1.03; In 27: 0.86 -1.14 -2.22; In 48: -1.80 0.79 -1.84; O 119: 0.21 1.55 2.23; O 115: -0.11 0.59 -2.95; O 99: -2.47 -0.26 1.76; O 176: 0.26 2.99 -0.55; O 103: -2.44 1.84 -0.16; O 174: -0.38 -2.77 1.52; In 13: -1.06 3.04 1.10; O 91: 2.05 -2.48 -1.13; In 43: 3.37 -1.22 0.06; O 72: 2.20 -2.44 1.68; In 9: -1.32 0.72 3.42; Ga 65: 0.87 -2.18 2.97; Ga 56: -3.74 0.88 0.92; O 95: -2.93 -2.70 0.21", "nuclei": [{"nucleus": "²H of atom 180", "is": "a hydroxyl's H", "neighbours_(and_how_many_O_each_metal_has)": "nearest O at 0.978 and 2.44 Å; its O has Ga at 1.94 Å (4 O), In at 2.29 Å (5 O), In at 2.35 Å (6 O)", "C_Q_MHz": {"r²SCAN": 0.266, "LAK": 0.266, "HSE06": 0.267}, "η": {"r²SCAN": 0.04, "LAK": 0.04, "HSE06": 0.04}}, {"nucleus": "¹⁷O of atom 129", "is": "a hydroxyl's O", "neighbours_(and_how_many_O_each_metal_has)": "Ga at 1.94 Å (4 O), In at 2.29 Å (5 O), In at 2.35 Å (6 O); H at 0.978 Å", "from_the_defect_Å": 0.98, "in_the_perfect_film": "Ga at 1.81 Å (4 O), In at 2.09 Å (5 O), In at 2.13 Å (6 O)", "moved_from_there_Å": 0.34, "in_the_perfect_film_in_r²SCAN": {"C_Q_MHz": 5.15, "η": 0.54}, "C_Q_MHz": {"r²SCAN": -6.06, "LAK": -6.34, "HSE06": -5.99}, "η": {"r²SCAN": 0.62, "LAK": 0.55, "HSE06": 0.65}}, {"nucleus": "⁷¹Ga of atom 61", "is": "the most changed metal within 4 Å", "neighbours": "O at 1.80, 1.84, 1.84 and 1.94 Å; nearest metal Ga at 3.29 Å", "from_the_defect_Å": 2.43, "in_the_perfect_film": "O at 1.81, 1.83, 1.88 and 1.88 Å; nearest metal Ga at 3.28 Å", "moved_from_there_Å": 0.14, "in_the_perfect_film_in_r²SCAN": {"C_Q_MHz": 13.9, "η": 0.58}, "C_Q_MHz": {"r²SCAN": 22.7, "LAK": 22.8, "HSE06": 23.5}, "η": {"r²SCAN": 0.86, "LAK": 0.87, "HSE06": 0.88}}], "other_atoms_within_4_Å": {"columns": "the atom (and its neighbours), its distance from the defect in Å, C_Q in MHz in the perfect film in r²SCAN, the same here in r²SCAN, LAK and HSE06, and η here in r²SCAN", "rows": ["O 105 (In3) 2.44 5.03 4.47 4.10 4.72 0.36", "In 27 (6 O) 2.63 -172 231 227 244 0.90", "In 48 (5 O) 2.69 113 169 169 180 1.00", "O 119 (In2Ga) 2.72 4.97 4.38 4.05 4.54 0.56", "O 115 (In2Ga) 3.01 5.56 6.00 5.57 6.28 0.58", "O 99 (InGa2) 3.04 4.58 4.67 4.35 4.89 0.78", "O 176 (In3) 3.05 4.85 4.49 4.13 4.71 0.36", "O 103 (In3Ga) 3.06 2.44 2.53 2.41 2.62 0.44", "O 174 (In2Ga2) 3.18 -2.91 -3.36 -3.20 -3.48 0.76", "In 13 (6 O) 3.40 -193 -188 -188 -199 0.30", "O 91 (In3Ga) 3.41 -1.61 -1.64 -1.57 -1.69 0.78", "In 43 (6 O) 3.58 344 314 311 329 0.77", "O 72 (In3Ga) 3.69 -2.55 -2.48 -2.34 -2.57 0.66", "In 9 (6 O) 3.74 -216 -221 -220 -234 0.29", "Ga 65 (5 O) 3.78 -24.6 -23.0 -23.2 -23.9 0.77", "Ga 56 (4 O) 3.95 17.5 -19.1 -19.3 -19.9 0.97", "O 95 (In3Ga) 3.99 1.76 2.23 2.15 2.30 0.83"]}, "run_times": ["r²SCAN ground state, with core levels and field gradients, in VASP, 2 runs (180 to 181 atoms): 562 to 739 s each on 16 vCPUs (AMD EPYC, Intel Xeon).", "LAK ground state, with core levels and field gradients, in VASP (181 atoms): 1,092 s on 16 vCPUs (AMD EPYC).", "HSE06 ground state, with core levels and field gradients, in VASP (181 atoms): 2,522 s on 16 vCPUs (Intel Xeon)."]}